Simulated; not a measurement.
{"formula": "Fr2MnF4", "space_group": "I4/mmm", "property": "magnetic ordering temperature, exchange couplings and magnons", "method": {"name": "r²SCAN+U (U = 1.7 eV on Mn) fit to collinear orders' energies, with a classical Monte Carlo", "program": "The DFT code and UppASD 6.0.2", "known_error": "On oxides and fluorides with a U it was mostly too low, and came within a quarter of the measured ordering temperature for 7 of 9 in our first test but only 1 of 11 in a second, where it gave 0.1 to 2 times the measured one, and it was far too high for a ferromagnetic iodide."}, "notes": ["The couplings are from the energies of collinear orders, with the relaxed crystal held. 14 runs were made, in cells of up to 28 atoms. The k-meshes have 16 to 36 points.", "The Curie–Weiss temperature is much rougher than an ordering temperature, and can have the wrong sign where couplings compete.", "A coupling's neighbours are the number of such pairs that an atom of its first site has, on average.", "With the same couplings, quantum spins S would have mean-field and Curie–Weiss temperatures (S + 1)/S times as large as these classical ones.", "With a U the couplings and magnons may still be too strong. Classical spins order too low, which can hide that in the temperature.", "The values leave out spin–orbit coupling.", "The remaining notes are on the crystal's structure and ground state.", "Nearly all the compounds of Fr from which the hull is built are copies of like elements' compounds, so a missing competing phase is likelier than usual.", "In our tests on five chlorides and bromides, the gap in r²SCAN with a U was up to 1.5 eV too narrow. We have tested no fluoride, whose gap may be several eV too narrow.", "r²SCAN+U can choose the wrong magnetic order, or give one to a crystal that really has none."], "caution": "Some of these results are doubtful; see the notes after them.", "structure": {"cell": {"a": 4.388, "c": 15.113}, "sites": [["Fr", "4e", 0, 0, 0.3513], ["Mn", "2a", 0, 0, 0], ["F", "4c", 0, 0.5, 0], ["F", "4e", 0, 0, 0.1379]], "relaxed_in": "r²SCAN+U (U = 1.7 eV on Mn)", "starting_structure": "a guess, made by putting other elements into another crystal's structure, with its cell estimated from like compounds, by learned potentials and a fit to DFT's volumes"}, "values": {"neel_temperature_K": 26, "mean_field_temperature_K": 62, "curie_weiss_temperature_K": -64, "model_keeps_the_order": true, "magnon_bandwidth_meV": 6.4, "fastest_magnon_speed_km_per_s": 3.0, "mean_spins_with_what_they_induce_μB": {"Mn": 5.0}, "chief_couplings": [{"pair": "Mn–Mn", "distance_Å": 4.39, "neighbours": 4, "spins": "opposed", "J_meV": -4.08}, {"pair": "Mn–Mn", "distance_Å": 6.21, "neighbours": 4, "spins": "parallel", "J_meV": -0.06}, {"pair": "Mn–Mn", "distance_Å": 8.17, "neighbours": 8, "spins": "half opposed", "J_meV": 0.0}, {"pair": "Mn–Mn", "distance_Å": 8.78, "neighbours": 4, "spins": "parallel", "J_meV": -0.01}]}, "ground_state": {"method": "r²SCAN+U", "program": "dft", "energy_above_hull_meV_per_atom": 0, "magnetic_order": "antiferromagnetic"}, "notes_on_the_results": {"notes": ["They are fitted to E = −Σ J e·e over pairs of unit vectors, so a positive J favours parallel spins. There are 4 couplings, out to 8.8 Å, which take in those of longer bonds. The fit misses the energies by 0.00 meV per spin, where those energies span 16 meV per spin.", "All of one atom's couplings add up to: Mn +16.0 meV. In such a sum each counts as positive where it favours this order. In the model, parallel spins lie 16 meV per spin above this order, with the structure held.", "In the model this order is stable against every small turn, so no spiral, canting or other order lies lower.", "In one direction its order has next to no stiffness, since its layers or chains are hardly coupled or since couplings cancel, and a lone layer or chain of such spins never quite orders. So the Monte Carlo's figure is only an estimate: the temperature at which the order spreads across the finite sample that was simulated, or across one of its layers. Whether and where the real crystal orders would depend on its anisotropy and on quantum fluctuations, which are left out.", "The magnons are from linear spin-wave theory without anisotropy. The long waves' speed in the slowest direction couldn't be settled.", "The remaining notes are on the crystal's structure and ground state.", "Rough estimates put some other structures of this formula higher. They rest partly on a stored DFT result in the DFT code's r²SCAN+U+rVV10, shifted by a fit to the scale of the DFT code's r²SCAN+U, and partly on a structure that a learned potential relaxed, and DFT didn't."]}, "run_times": {"this_property": ["r²SCAN+U single point, 8 runs (spin-polarised): from 36 s (14 atoms, 36 k-points) to 1.8 min (28 atoms, 16 k-points) on 4 vCPUs (Intel Xeon), summing to 7.5 min.", "r²SCAN+U single point, 6 runs (28 atoms, spin-polarised): from 13 s (18 k-points) to 65 s (24 k-points) on 16 vCPUs, summing to 4.1 min.", "UppASD, classical Heisenberg Monte Carlo temperature scan with the model's ground state and spin waves (2 spins and 20 couplings per cell, supercells of some thousands of spins): 45 s on 16 vCPUs (AMD EPYC).", "Together these used 1.8 vCPU-hours."]}}